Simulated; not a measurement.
{"formula": "Cs2RbInCl4", "space_group": "P2/m", "property": "band gap", "method": {"name": "HSE06, without phonons or spin–orbit coupling, but for the values that name the coupling", "program": "dft"}, "notes": ["Coordinates of k are in the reciprocal axes of the conventional cell."], "values": {"band_gap_eV": 4.09, "gap_type": "indirect", "valence_top_at": "zone-boundary point k = (0, 0.5, 0.5)", "conduction_bottom_at": "zone-boundary point k = (0, 0, 0.5)", "least_direct_gap_eV": 4.31, "least_direct_gap_at": "zone-boundary point k = (0, 0, 0.5)", "band_gap_with_spin_orbit_eV": 4.07}, "structure": {"cell": {"a": 8.163, "b": 4.728, "c": 8.166, "beta": 109.49}, "sites": [["Cs", "1a", 0, 0, 0], ["Cs", "1e", 0.5, 0.5, 0], ["Rb", "1f", 0, 0.5, 0.5], ["In", "1g", 0.5, 0, 0.5], ["Cl", "2m", 0.2467, 0, 0.7299], ["Cl", "2n", 0.2596, 0.5, 0.2715]], "relaxed_in": "r²SCAN+rVV10", "starting_structure": "a calculated one from the Alexandria database"}, "ground_state": {"method": "r²SCAN+rVV10", "program": "dft", "energy_above_hull_meV_per_atom": 79, "band_gap_eV": 3.47, "magnetic_order": "none"}, "notes_on_the_results": {"notes": ["The gap with spin–orbit coupling is HSE06's, less the 0.02 eV that the coupling takes from the gap in r²SCAN on this structure."], "on_the_method": {"known_error": "In our tests on ten ionic halides to which it gave 4 to 6 eV, HSE06 was 1.1 to 2.6 eV narrower than the measured band gap."}}, "run_times": {"this_property": ["HSE06 single point with band energies (8 atoms, 16 k-points, bands at 2 k-points): 14 s on 16 vCPUs (Intel Xeon).", "r²SCAN single point, 2 runs (8 atoms): 5 s (32 k-points) and 9 s (120 k-points) on 4 vCPUs (Intel Xeon).", "r²SCAN single point with band energies (8 atoms, 32 k-points, bands at 94 k-points): 4 s on 16 vCPUs (Intel Xeon).", "r²SCAN single point with band energies (8 atoms, 32 k-points, bands at 39 k-points): 10 s on 4 vCPUs (Intel Xeon).", "r²SCAN+SOC single point with band energies (8 atoms, 32 k-points, with a search for the band edges over many further k-points): 9 s on 16 vCPUs (Intel Xeon).", "Together these used 8.8 vCPU-minutes.", "Of these, the runs added for a study of the band edges with spin–orbit coupling (methods run: r²SCAN, r²SCAN+SOC) used 5.1 vCPU-minutes.", "A calculation may also rest on runs that weren't added for it."]}}